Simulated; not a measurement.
{"material": "amorphous Si₆₀Ba₂₉Zr₁₁ oxynitride with 19% N", "family": "silicate glasses and oxynitrides", "design": {"base": "Si", "second": "Ba", "second_percent": 29, "third": "Zr", "third_percent": 11, "fourth": null, "fourth_percent": 0, "nitrogen": 19}, "nominal_atomic_percent": {"Ba": 11.32, "N": 11.58, "O": 49.38, "Si": 23.42, "Zr": 4.29}, "method": "The learned potential PET-MAD-S 1.6 cooled 6 melts of about 101 atoms (starting temperature 4000 to 4300 K) at 89 to 95 K/ps, with its pressure corrected to DFT's, to 45% of their starting temperature, and then to 300 K in a few ps. r²SCAN+rVV10 then relaxed each glass's atoms and volume at 0 K. Springs kept the hot anions from pairing. So fast a quench leaves more disorder than a real glass has, and the composition may really crystallise or unmix. VASP then calculated the cells in r²SCAN+rVV10 at one k-point, without spin. A cell counts as relaxed if no force is over 0.15 eV/Å. A learned potential proposes how the ions follow a strain or a field, and directions in which it slides are pinned. That can leave one cell's modulus a fifth too high. The moduli are Voigt's averages, an upper bound. Neighbours are counted within 1.32 times the cation's usual distance to its three nearest anions, and their means are over the cations. The mean bond length averages each kind of bond's median. The formation energy is from the elements' crystals and molecules, whose runs had their own cutoff and k-meshes, with no correction. The electrons' responses are plain r²SCAN's. The spectrum is of independent electrons on a finer mesh, with the empty bands raised by HSE06's shift. Tauc's line is fitted where α is 30,000 to 200,000 per cm, and no gap is given where it ends well below the cells' lowest transitions. The index is at 633 nm, from ε∞ in a finite field, with that spectrum's dispersion.", "check_against_measurements": {"summary": "Against measurements on dense films and bulk glasses of oxides and oxynitrides, this method's mean error, and its root-mean-square error in a change, were: density 1% low and 5% (45 cases); Young's modulus 18% low and 21% (29 cases); index 1% high and 3% (34 cases); dielectric constant κ 3% low and 37% (76 cases); Tauc gap 13% low and 23% (31 cases, and 1 with no value). Over amorphous materials of all sorts, they were 1% high and 2% for 50 bond lengths, and 1% high and 13% for 53 coordination numbers. No formation energy or thermal conductivity was compared.", "properties": {"density": {"bar": "met", "least_change_taken_as_resolved": "12%"}, "Young's modulus": {"bar": "missed, with an error in a change of 21% (23% among films), against a bar of 11% and 64% for predicting no change", "least_change_taken_as_resolved": "26%"}, "refractive index": {"bar": "missed, with an error in a change of 4.1% among films, against a bar of 3.5% and 19% for predicting no change", "least_change_taken_as_resolved": "7%"}, "dielectric constant κ": {"bar": "missed, with an error in a change of 37% (45% among films), against a bar of 15% and 90% for predicting no change", "least_change_taken_as_resolved": "57%"}, "Tauc gap": {"bar": "missed, with an error in a change of 23%, against a bar of 9% and 39% for predicting no change", "least_change_taken_as_resolved": "26%"}, "mean bond length": {"bar": "missed, with an error in a change of 2.7% among films, against a bar of 2% and 22% for predicting no change", "least_change_taken_as_resolved": "4%"}, "mean coordination number": {"bar": "missed, with an error in a change of 13% (15% among films), against a bar of 10% and 69% for predicting no change", "least_change_taken_as_resolved": "17%"}}}, "density_g_per_cm3": {"mean": 3.896, "standard_error": 0.063, "cells": 6}, "youngs_modulus_gpa": {"mean": 74.212, "standard_error": 4.163, "cells": 6}, "refractive_index": {"mean": 1.764, "standard_error": 0.012, "cells": 4}, "static_dielectric_constant": {"mean": 10.431, "standard_error": 0.287, "cells": 4}, "tauc_gap_ev": {"mean": 4.667, "standard_error": 0.159, "cells": 4}, "mean_coordination": {"mean": 5.278, "standard_error": 0.1, "cells": 6}, "mean_bond_length_angstrom": {"mean": 2.223, "standard_error": 0.019, "cells": 6}, "formation_energy_ev_per_atom": {"mean": -2.808, "standard_error": 0.009, "cells": 6}, "reuss_lower_bound_on_youngs_modulus_gpa": 69.308, "neighbours": {"Ba": {"N": {"number": 1.116, "median_distance_angstrom": 2.901}, "O": {"number": 6.609, "median_distance_angstrom": 2.849}}, "N": {"Ba": {"number": 1.1, "median_distance_angstrom": 2.901}, "Si": {"number": 2.214, "median_distance_angstrom": 1.701}, "Zr": {"number": 0.329, "median_distance_angstrom": 2.181}}, "O": {"Ba": {"number": 1.52, "median_distance_angstrom": 2.849}, "Si": {"number": 1.377, "median_distance_angstrom": 1.644}, "Zr": {"number": 0.423, "median_distance_angstrom": 2.095}}, "Si": {"N": {"number": 1.092, "median_distance_angstrom": 1.701}, "O": {"number": 2.908, "median_distance_angstrom": 1.644}}, "Zr": {"N": {"number": 0.885, "median_distance_angstrom": 2.181}, "O": {"number": 4.885, "median_distance_angstrom": 2.095}}}, "spectrum": {"note": "Near and below the gap it includes the defect states that so fast a quench leaves.", "photon_energy_ev": [3.7, 4.2, 4.7, 5.2, 5.7, 6.2, 6.7, 7.2, 7.7], "epsilon_2": [0.0, 0.001, 0.025, 0.156, 0.294, 0.614, 0.992, 1.519, 1.932]}, "notes_on_the_results": {"remarks": ["HSE06's highest filled and lowest empty levels at Γ, which may be a defect's, lie 4.15, 4.10, 4.94, 4.32 eV apart in the cells. It puts the six levels on each side of the gap 1.00 eV further apart, on average, than r²SCAN does.", "Tauc's line is fitted to the cells' mean r²SCAN spectrum of independent electrons, raised by that much, where α is 30,000 to 200,000 cm⁻¹. α first reaches 10,000 cm⁻¹ at 5.00 eV and 100,000 cm⁻¹ at 6.25 eV.", "The cells' own indices are 1.746, 1.766, 1.796, 1.746, and those cells' mean density is 3.935 g/cm³."]}, "run_times": ["melt and quench on the learned potential PET-MAD-S 1.6 (with VASP's single points, to correct its pressure), 6 runs (95 to 103 atoms): 4,724 to 6,907 s each on 4 vCPUs (AMD EPYC, Intel Xeon).", "r²SCAN+rVV10 relaxation in VASP, 6 runs (95 to 103 atoms): 410 to 2,878 s each on 16 vCPUs (AMD EPYC, Intel Xeon).", "r²SCAN response to a field in VASP, 4 runs (102 to 103 atoms): 1,005 to 2,464 s each on 16 vCPUs (AMD EPYC, Intel Xeon).", "r²SCAN+rVV10 force constants in VASP, 4 runs (102 to 103 atoms): 702 to 924 s each on 16 vCPUs (AMD EPYC, Intel Xeon).", "r²SCAN+rVV10 elastic constants in VASP, 6 runs (95 to 103 atoms): 782 to 2,237 s each on 16 vCPUs (AMD EPYC, Intel Xeon).", "HSE06 levels in VASP, 4 runs (102 to 103 atoms): 193 to 330 s each on 16 vCPUs (AMD EPYC, Intel Xeon).", "r²SCAN optical spectrum in VASP, 4 runs (102 to 103 atoms): 527 to 1,140 s each on 16 vCPUs (AMD EPYC, Intel Xeon).", "r²SCAN response to a field in VASP (again, by damped steps, as the Born charges had missed their sum rule) (103 atoms): 3,189 s on 16 vCPUs (AMD EPYC)."]}